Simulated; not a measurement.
{"formula": "MgTiIrAl", "space_group": "F-43m", "property": "lattice thermal conductivity", "of": {"temperature_K": 600}, "method": {"name": "the phonons' Boltzmann equation with three-phonon, four-phonon and isotope scattering, and wave-like tunnelling between branches, on forces from r²SCAN", "program": "The DFT code, phono3py 4.13 and FourPhonon 1.3, with our own scripts for the force constants", "known_error": "In our test of r²SCAN near 300 K on 44 crystals that are bonded in three dimensions, it lay typically 13% above single crystals' measured values and 50% above polycrystals', and one in ten was off by a factor of 2."}, "notes": ["The crystal is taken as perfectly ordered, and any mixing of its elements on one kind of site, as in a solid solution, would usually lower the conductivity, and greatly if their masses differ widely.", "The conductivity is a mean over directions, for the perfect lattice as it is at 0 K, whether or not that survives to this temperature.", "The force constants were fitted to the forces in 84 randomly displaced supercells, with Born charges found by perturbation theory with r²SCAN.", "The strongest bonds set the cubic forces' share, which says little of a loosely held atom.", "The carriers' medians are weighted by the heat that each mode carries, and that of the free path needn't be the product of the other two. These medians follow whichever modes still carry the heat, so more scattering can raise them.", "Branches are counted from the lowest at each wavevector.", "The phonons' mesh has 3,375 wavevectors, and a listed mode's share of the heat is that of all its equivalent wavevectors together. The modes nearest Γ also stand for the longer waves that the mesh misses, so their shares, and those of the lowest frequencies, depend on the mesh.", "Tunnelling between branches is in the conductivity, and is left out of the shares of the heat and of the medians.", "Wavevectors q are in the reciprocal axes of the conventional cell.", "The values leave out spin–orbit coupling.", "The remaining notes are on the crystal's structure and ground state.", "In an intermetallic compound, boride, carbide or silicide of a transition metal, the gap in r²SCAN can be too wide as well as too narrow."], "values": {"conductivity_W_per_m_K": 5.4, "isotopically_pure_conductivity_W_per_m_K": 5.4, "conductivity_in_100_nm_grains_W_per_m_K": 4.0, "frequency_below_which_heat_is_carried_in_100_nm_grains_cm-1": {"50%": 84, "90%": 258}, "percent_of_heat_by_the_lowest_three_branches_in_100_nm_grains": 80, "lattice_thermal_diffusivity_mm2_per_s": 2.0, "isochoric_heat_capacity_MJ_per_m3_K": 2.67, "heat_carriers": {"median_free_path_nm": 18, "median_speed_km_per_s": 2.9, "median_lifetime_ps": 6.8, "percent_of_heat_capacity_that_carries_half_the_heat": 1.7}, "frequency_below_which_heat_is_carried_cm-1": {"50%": 74, "90%": 228}, "percent_of_heat_by_frequency_cm-1": {"0 to 50": 32, "50 to 100": 44, "100 to 150": 9, "150 to 200": 3, "200 to 250": 4, "250 to 300": 2, "300 to 350": 2, "over 350": 4}, "percent_of_heat_by_branch": {"1": 38, "2": 22, "3": 25, "4": 1, "5": 2, "6": 4, "7 to 12": 8}, "modes_that_carry_the_most_heat": [{"branch": 3, "at": "q = (1/15, 1/15, 1/15)", "equivalent_wavevectors": 8, "frequency_cm-1": 39, "speed_km_per_s": 6.0, "lifetime_ps": 22, "percent_of_heat": 4.7}, {"branch": 3, "at": "q = (2/15, 0, 0)", "equivalent_wavevectors": 6, "frequency_cm-1": 36, "speed_km_per_s": 4.9, "lifetime_ps": 46, "percent_of_heat": 4.5}, {"branch": 1, "at": "q = (1/15, 1/15, 1/15)", "equivalent_wavevectors": 8, "frequency_cm-1": 18, "speed_km_per_s": 2.9, "lifetime_ps": 82, "percent_of_heat": 3.9}, {"branch": 2, "at": "q = (1/15, 1/15, 1/15)", "equivalent_wavevectors": 8, "frequency_cm-1": 18, "speed_km_per_s": 2.9, "lifetime_ps": 82, "percent_of_heat": 3.9}, {"branch": 1, "at": "q = (1/5, 1/15, 1/15)", "equivalent_wavevectors": 24, "frequency_cm-1": 36, "speed_km_per_s": 3.5, "lifetime_ps": 18, "percent_of_heat": 2.8}, {"branch": 3, "at": "q = (1/5, 1/15, 1/15)", "equivalent_wavevectors": 24, "frequency_cm-1": 66, "speed_km_per_s": 5.1, "lifetime_ps": 8.2, "percent_of_heat": 2.6}, {"branch": 1, "at": "q = (4/15, 2/15, 0)", "equivalent_wavevectors": 24, "frequency_cm-1": 44, "speed_km_per_s": 3.7, "lifetime_ps": 14, "percent_of_heat": 2.0}, {"branch": 2, "at": "q = (1/5, 1/15, 1/15)", "equivalent_wavevectors": 24, "frequency_cm-1": 42, "speed_km_per_s": 3.5, "lifetime_ps": 11, "percent_of_heat": 1.7}], "heat_capacity_weighted_anharmonic_linewidth_percent_of_frequency": 2.2, "cubic_forces_at_classical_thermal_displacements_percent_of_harmonic": 16, "four_phonon_percent_of_heat_carrying_phonons_scattering": 6, "tunnelling_percent_of_conductivity": 5}, "structure": {"cell": {"a": 6.215}, "sites": [["Mg", "4a", 0, 0, 0], ["Ti", "4c", 0.25, 0.25, 0.25], ["Ir", "4b", 0.5, 0.5, 0.5], ["Al", "4d", 0.75, 0.75, 0.75]], "relaxed_in": "r²SCAN", "starting_structure": "a calculated one from the Open Quantum Materials Database"}, "ground_state": {"method": "r²SCAN", "program": "dft", "energy_above_hull_meV_per_atom": 7, "magnetic_order": "none"}, "notes_on_the_results": {"notes": ["The conductivity would be 6% higher without four-phonon scattering, and unchanged in the relaxation-time approximation.", "Our own correction for the longest sound waves, which phono3py's mesh samples poorly, gives 9% of the conductivity.", "The grains' walls are taken to scatter every phonon. The conductivity in grains includes 0.22 W/(m K) of tunnelling, which was calculated again with the walls' scattering added to the modes' widths.", "Tunnelling isn't calculated again for the mean values without four-phonon scattering and with one isotope of each element, but is held at 0.28 W/(m K).", "By the fitted force constants, the lowest optical mode at Γ is 173 cm⁻¹, with 33% of its kinetic energy on Ir, 28% on Mg, 26% on Ti and 14% on Al; and the lowest mode of the waves that double the cell, at L, is 99 cm⁻¹, moving the atoms mostly across the wavevector, with 97% of its kinetic energy on Ir. A mode can be low because its atoms are heavy, so these shares needn't show which atom is held most loosely.", "A separate calculation of its harmonic spectrum, by frozen waves, found no imaginary mode at its own wavevectors."]}, "run_times": {"this_property": ["Drawing of randomly displaced supercells: 1 s on 4 vCPUs (Intel Xeon).", "r²SCAN single point, 84 runs: from 10 s (16 atoms, 24 k-points) to 35 s (32 atoms, 18 k-points) on 4 vCPUs (AMD EPYC), summing to 29 min.", "r²SCAN single point, 4 runs (32 atoms): from 11 s (24 k-points) to 15 s (36 k-points) on 16 vCPUs (AMD EPYC), summing to 54 s.", "r²SCAN DFPT permittivity and Born charges with their ground state (4 atoms, 7×7×7 k-mesh, further k-points of its own for the field's response): 12 s on 4 vCPUs (AMD EPYC).", "phono3py and FourPhonon, phonon Boltzmann transport with three-phonon scattering and randomly sampled four-phonon processes, after a fit of force constants to given forces (4 atoms, 3,375 three-phonon q-points): 86 s on 16 vCPUs (AMD EPYC).", "Together these used 2.5 vCPU-hours."]}}